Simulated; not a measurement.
{"formula": "BaCu2Au3", "space_group": "P6/mmm", "property": "orbital make-up of the electronic states", "method": {"name": "r²SCAN, with Löwdin's projections of the states", "program": "our DFT code", "known_error": "In our tests on 61 crystals, our DFT code and VASP agreed within 0.05 eV on a centre and 1 point on a share nine times in ten, but another choice of orbitals often changes a share by 10 to 60% of itself, and typically moves a centre by 0.1 eV, or by 0.3 for an early metal's d and 0.7 for a metal's p."}, "notes": ["Our DFT code projects the states on free atoms' orbitals, made orthogonal by Löwdin's method, and our own script averages over energy, so counts and shares are approximate.", "A shell's centre is the mean energy of the middle 80% of its filled states, over all its element's atoms, and its marks are the means around their 10% and 90% points. Its count includes its share of the bonds, so a formally empty shell has one too.", "Energies are from the Fermi level, and states are counted down to −12 eV, or −17 for Ba 5p. A shell may have gaps between its marks, so its centre is a mean and needn't be a level. Weight in a distant band can pull a mark far out, and the centre too.", "Densities of states are of both spins, and are converged to about 5%, except beside narrow peaks and in dips. Those at the Fermi level are averaged over about 0.1 eV, so beside a steep edge they take in its tail.", "The empty d shell of Ba is projected on for the shares, and not for the counts.", "The d shell of Ba is wide enough to take in part of the neighbours' states, so its weight at the Fermi level can be too high.", "These states are calculated without spin–orbit coupling, which would split Au 5d and Ba 5p."], "caution": "Some of these results are doubtful; see the notes after them.", "structure": {"cell": {"a": 5.839, "c": 4.065}, "sites": [["Ba", "1a", 0, 0, 0], ["Cu", "2c", "1/3", "2/3", 0], ["Au", "3g", 0.5, 0, 0.5]], "relaxed_in": "r²SCAN", "starting_structure": "a calculated one from the Alexandria database"}, "values": {"filled_shells": {"Ba 5p": {"electrons_per_atom": 6.0, "centre_eV": -13.89, "lower_mark_eV": -14.2, "upper_mark_eV": -13.4}, "Cu 3d": {"electrons_per_atom": 9.8, "centre_eV": -2.65, "lower_mark_eV": -4.4, "upper_mark_eV": -2.1}, "Au 5d": {"electrons_per_atom": 9.8, "centre_eV": -4.76, "lower_mark_eV": -6.1, "upper_mark_eV": -2.9}}, "states_at_the_fermi_level_per_eV_per_atom": 0.44, "mean_states_per_eV_per_atom_in_ranges_from_the_fermi_level": {"−1.5 to 0 eV": 0.29, "−0.3 to 0 eV": 0.5, "0 to 0.3 eV": 0.37, "0 to 1.5 eV": 0.44}, "shares_at_the_fermi_level_percent": {"Ba 5d": 29, "Au 5d": 15, "Cu 3d": 7, "the rest": 49}, "states_at_the_fermi_level_per_eV_per_atom_of_its_element": {"Ba 5d": 0.76, "Cu 3d": 0.099, "Au 5d": 0.13}}, "ground_state": {"method": "r²SCAN", "program": "our DFT code", "energy_above_hull_meV_per_atom": 75, "magnetic_order": "none"}, "notes_on_the_results": {"notes": ["Within 1.5 eV of the Fermi level the density of states, per eV and atom and averaged over about 0.1 eV, is highest (0.56) at −0.10 eV. Within 1.5 eV of the Fermi level it is lowest (0.21) at −1.30 eV.", "The rest of the states lies in shells that aren't named, such as most elements' outer s, or in no orbital, as between the atoms. At the Fermi level it is so large that the named shells are a poor description. Most metals' empty p shells aren't projected on, so their neighbours' counts and shares take in part of that weight."]}, "run_times": {"this_property": ["Our DFT code, r²SCAN single point with density of states, 2 runs (6 atoms, 441 k-points, 2,704-point k-mesh for the density of states): 31 to 41 s each on 4 vCPUs (AMD EPYC).", "Of these, the runs added for the analysis of the shells (methods run: r²SCAN) used 2.7 vCPU-minutes.", "Of these, the runs added for the analysis of the Fermi level (methods run: r²SCAN) used 2.1 vCPU-minutes.", "A calculation may also rest on runs that weren't added for it."]}}